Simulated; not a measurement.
{"formula": "CaPd5Bi2", "space_group": "Immm", "property": "orbital make-up of the electronic states", "method": {"name": "r²SCAN, with Löwdin's projections of the states", "program": "our DFT code", "known_error": "In our tests on 61 crystals, our DFT code and VASP agreed within 0.05 eV on a centre and 1 point on a share nine times in ten, but another choice of orbitals often changes a share by 10 to 60% of itself, and typically moves a centre by 0.1 eV, or by 0.3 for an early metal's d and 0.7 for a metal's p."}, "notes": ["Our DFT code projects the states on free atoms' orbitals, made orthogonal by Löwdin's method, and our own script averages over energy, so counts and shares are approximate.", "A shell's centre is the mean energy of the middle 80% of its filled states, over all its element's atoms, and its marks are the means around their 10% and 90% points. Its count includes its share of the bonds, so a formally empty shell has one too.", "Energies are from the Fermi level, and states are counted down to −12 eV, or −17 for Bi 6s and Bi 6p. A shell may have gaps between its marks, so its centre is a mean and needn't be a level. Weight in a distant band can pull a mark far out, and the centre too.", "Densities of states are of both spins, and are converged to about 5%, except beside narrow peaks and in dips. Those at the Fermi level are averaged over about 0.1 eV, so beside a steep edge they take in its tail.", "The rest of the states lies in shells that aren't named, such as most elements' outer s, or in no orbital, as between the atoms. Most metals' empty p shells aren't projected on, so their neighbours' counts and shares take in part of that weight.", "The empty d shell of Ca is projected on for the shares, and not for the counts.", "The d shell of Ca is wide enough to take in part of the neighbours' states, so its weight at the Fermi level can be too high.", "These states are calculated without spin–orbit coupling, which would split Bi 6p."], "structure": {"cell": {"a": 4.327, "b": 5.825, "c": 12.796}, "sites": [["Ca", "2a", 0, 0, 0], ["Pd", "2d", 0.5, 0, 0.5], ["Pd", "8l", 0, 0.2382, 0.3904], ["Bi", "4j", 0.5, 0, 0.2864]], "relaxed_in": "r²SCAN", "starting_structure": "a calculated one from the Alexandria database"}, "values": {"filled_shells": {"Pd 4d": {"electrons_per_atom": 9.5, "centre_eV": -2.75, "lower_mark_eV": -4.3, "upper_mark_eV": -1.3}, "Bi 6s": {"electrons_per_atom": 1.8, "centre_eV": -11.19, "lower_mark_eV": -12.3, "upper_mark_eV": -4.5}, "Bi 6p": {"electrons_per_atom": 3.2, "centre_eV": -3.49, "lower_mark_eV": -5.3, "upper_mark_eV": -0.5}}, "states_at_the_fermi_level_per_eV_per_atom": 0.47, "mean_states_per_eV_per_atom_in_ranges_from_the_fermi_level": {"−1.5 to 0 eV": 0.73, "−0.3 to 0 eV": 0.54, "0 to 0.3 eV": 0.4, "0 to 1.5 eV": 0.36}, "shares_at_the_fermi_level_percent": {"Pd 4d": 46, "Bi 6p": 32, "Bi 6s": 4, "Ca 3d": 3, "the rest": 15}, "states_at_the_fermi_level_per_eV_per_atom_of_its_element": {"Ca 3d": 0.13, "Pd 4d": 0.35, "Bi 6s": 0.068, "Bi 6p": 0.6}}, "ground_state": {"method": "r²SCAN", "program": "our DFT code", "energy_above_hull_meV_per_atom": 48, "magnetic_order": "none"}, "notes_on_the_results": {"notes": ["Within 1.5 eV of the Fermi level the density of states, per eV and atom and averaged over about 0.1 eV, is highest (1.52) at the lower end of that range. Within 1.5 eV of the Fermi level it is lowest (0.29) at +1.40 eV."]}, "run_times": {"this_property": ["Our DFT code, r²SCAN single point with density of states, 2 runs (8 atoms, 9×9×9 k-mesh, 16×16×16 k-mesh for the density of states): 33 to 38 s each on 16 vCPUs (AMD EPYC).", "Of these, the runs added for the analysis of the shells (methods run: r²SCAN) used 10 vCPU-minutes.", "Of these, the runs added for the analysis of the Fermi level (methods run: r²SCAN) used 8.8 vCPU-minutes.", "A calculation may also rest on runs that weren't added for it."]}}